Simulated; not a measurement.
{"material": "amorphous SiO₂/largely crystalline HfO₂ with an oxide layer of 75% B and 25% Li", "family": "dipole layers between amorphous silica and largely crystalline hafnia", "design": {"dopant": "Li", "codopant": "B", "share": 75}, "added_cations_1e14_per_cm2": {"B": 5.44, "Li": 1.81}, "method": "Learned potentials made this structure. NEP89 quenched the two films, and PET-MAD relaxed them, and then, with every mass set to 25 u, melted the middle of the stack at 5000 K, held it at 3200 K for 4.5 ps, cooled it to 1400 K in 9 ps and then to 100 K, and relaxed it. r²SCAN at 500 eV (PAW, Γ point, dipole correction) then relaxed it for up to 12 steps, towards 0.12 eV/Å. Atoms tagged 0 stayed where the potentials put them, and those tagged 2 moved as one body. The undoped stacks' and crystalline oxides' values were calculated beforehand in the DFT code, with the same PAW files. A threshold shift is the vacuum step of a blank, which is the same stack with a layer of HfO₂, less this stack's.", "check_against_measurements": "This method missed its check: for six elements, differences between mean shifts were 0.32 V off, where 0.25 was allowed and predicting no change gives 0.44. That supports a large change's direction, and not its size. The other quantities are unchecked. No measured shift was compared for B. No measured shift was compared for Li.", "limits": "There is no silicon channel, gate metal or fixed charge, and the layer was put at the interface by hand. The potentials have no explicit long-range electrostatics. PET-MAD's energies favour large dipoles more than r²SCAN's do, so it probably exaggerates differences between layers. The slab's free faces can set its gap. The melt's height is fixed by an assumed volume for each oxide, which the added thickness mostly repeats.", "note": "This is one small glass. Its step scatters from glass to glass by 0.6 to 1.2 V, depending on the layer, so only the mean of many is a prediction. A state's shares are as the DFT code divides it among the atoms, and another division would give other shares.", "zero_of_the_shifts": "The blank only adds HfO₂ to HfO₂, which should shift nothing, yet its vacuum step lies 0.26 ± 0.05 V from that of the stack with no layer, for an unknown cause. So the zero of these shifts is unsure by about that much, and those from the blank were mostly more negative than the measured ones.", "threshold_shift_of_all_cells_V": {"mean": -0.619, "standard_error": 0.096, "cells": 128, "mean_from_the_stack_with_no_layer": -0.355}, "r2SCAN": {"vacuum_step_hafnia_less_silica_eV": -1.564, "slab_gap_eV": 3.602, "highest_filled_state_shares": {"O": 0.94, "Si": 0.04, "Hf": 0.0, "B": 0.0, "Li": 0.02}, "lowest_empty_state_shares": {"O": 0.39, "Si": 0.0, "Hf": 0.61, "B": 0.0, "Li": 0.0}, "threshold_shift_V": 0.02, "largest_force_left_eV_per_angstrom": 0.281, "dopants": {"B": {"effective_coordination_number": 2.97, "oxygen_bond_angstrom": 1.369, "share_of_its_oxygens_on_Si": 0.4, "share_of_its_oxygens_on_Hf": 0.47}, "Li": {"effective_coordination_number": 2.4, "oxygen_bond_angstrom": 1.867, "share_of_its_oxygens_on_Si": 0.6, "share_of_its_oxygens_on_Hf": 0.4}}, "Si_O_Si_bridges": 43, "oxygens_on_one_Si": 10, "O_O_bonds": 0}, "structure_from_the_learned_potentials": {"cell_angstrom": [10.5, 10.5, 28.0], "elements": "O Si Si Si O O O Si O O O O O O O Si O O Si Si O O Si O O Si O O Si O Si O Si O Si O O O Si O O O O O Si Si O O O Si O O O O Si O O Si O O O O O Si O Si O Si Si Si O O O O O Hf O Hf O O Hf Hf Hf Hf Hf O O O Hf O O O O Hf O Hf O O O O O O O O O O O O O Hf O Hf Hf O Hf Hf O O O O Hf Hf O O O Hf O O Hf O Hf Hf Hf O O O Hf O O O O Hf O O O B O O B Li O O B B O B O Li O B O O", "tags": "111010100110101011000100100011101000011111101111011010101000010100111010111121111111212121222221221212221222122122211111211122211122221122122121111111111111111111", "positions_angstrom": [[10.051, 10.159, 11.228], [6.268, 8.671, 10.399], [0.95, 0.459, 11.226], [6.634, 8.382, 7.368], [6.124, 2.939, 13.1], [3.826, 2.789, 8.683], [6.671, 6.852, 13.854], [9.465, 2.589, 8.135], [0.504, 2.255, 7.672], [8.76, 6.511, 15.416], [1.382, 8.713, 9.686], [0.215, 10.23, 7.629], [4.79, 9.285, 11.158], [9.564, 5.928, 5.948], [4.566, 0.839, 12.926], [0.152, 10.073, 5.994], [10.201, 4.288, 11.314], [6.841, 4.698, 11.274], [8.408, 1.641, 5.699], [4.251, 2.934, 7.143], [5.741, 6.997, 7.37], [7.976, 0.322, 15.604], [5.97, 5.375, 7.29], [7.142, 5.053, 6.227], [6.061, 7.056, 10.337], [5.689, 0.572, 5.961], [8.088, 7.968, 6.824], [10.138, 7.206, 8.258], [9.785, 2.736, 11.239], [0.457, 1.843, 11.94], [5.957, 5.437, 10.158], [8.391, 1.663, 7.333], [3.625, 3.594, 10.09], [6.766, 9.087, 8.81], [2.854, 0.858, 6.006], [1.548, 0.157, 5.334], [4.211, 0.313, 5.291], [1.439, 0.977, 9.793], [0.357, 7.531, 9.682], [8.081, 4.632, 13.581], [4.382, 5.038, 10.199], [10.215, 10.28, 16.973], [2.077, 3.841, 10.395], [4.683, 4.481, 6.844], [2.208, 9.688, 14.941], [3.825, 10.011, 12.424], [5.153, 7.751, 15.393], [9.404, 2.311, 9.717], [3.076, 2.492, 6.081], [7.357, 3.728, 12.451], [1.125, 6.201, 10.225], [6.43, 4.784, 8.726], [9.532, 7.694, 10.668], [9.149, 4.119, 7.739], [7.631, 5.788, 14.589], [2.651, 0.53, 7.617], [2.356, 10.317, 11.761], [9.586, 7.378, 6.725], [9.504, 0.503, 5.3], [8.792, 3.213, 5.3], [6.974, 1.133, 5.11], [4.222, 2.685, 11.276], [6.045, 9.573, 6.455], [4.615, 2.447, 12.817], [5.433, 1.809, 6.997], [8.686, 4.574, 6.245], [7.478, 9.182, 11.35], [9.076, 8.917, 11.587], [1.18, 4.94, 11.185], [1.196, 0.878, 8.25], [8.391, 2.581, 12.029], [10.424, 8.464, 5.828], [8.549, 2.441, 19.163], [3.202, 2.166, 17.251], [1.478, 7.652, 19.253], [8.743, 6.485, 17.449], [10.294, 1.092, 21.075], [3.296, 3.526, 18.752], [5.061, 7.88, 19.216], [8.345, 4.98, 18.769], [5.091, 1.195, 17.249], [10.31, 3.664, 18.668], [10.424, 9.045, 18.733], [6.869, 8.885, 18.797], [6.794, 4.871, 22.463], [1.499, 5.957, 14.981], [5.046, 8.823, 22.828], [5.146, 2.412, 19.17], [5.046, 7.455, 21.357], [3.261, 7.12, 17.368], [3.29, 3.621, 20.878], [6.794, 6.339, 21.069], [10.298, 3.62, 20.88], [10.294, 4.87, 22.466], [3.292, 1.092, 21.072], [8.624, 0.971, 17.493], [5.042, 3.574, 22.828], [1.547, 8.82, 22.829], [10.394, 7.65, 17.217], [10.293, 6.34, 21.073], [6.728, 0.213, 17.944], [1.546, 3.573, 22.84], [1.544, 0.762, 22.89], [8.544, 0.766, 22.889], [4.292, 10.32, 18.308], [8.541, 6.018, 22.887], [6.801, 3.618, 20.88], [5.045, 0.764, 22.882], [5.151, 4.823, 18.261], [5.045, 2.205, 21.356], [6.802, 8.868, 20.874], [1.486, 0.92, 17.109], [1.544, 7.454, 21.355], [1.543, 6.016, 22.887], [8.545, 7.457, 21.355], [1.409, 6.305, 16.914], [8.736, 10.139, 19.009], [1.782, 5.156, 12.696], [3.732, 3.324, 13.883], [1.58, 10.233, 18.799], [10.294, 10.117, 22.46], [3.171, 8.769, 18.653], [1.514, 2.542, 19.258], [5.247, 3.077, 15.661], [3.296, 6.34, 21.073], [6.797, 10.12, 22.459], [10.296, 8.869, 20.873], [8.603, 7.684, 19.199], [6.794, 3.783, 18.871], [10.268, 5.083, 17.242], [1.544, 2.207, 21.364], [8.546, 2.209, 21.362], [3.294, 10.116, 22.459], [8.55, 3.574, 22.839], [2.016, 4.872, 18.204], [1.785, 0.75, 15.084], [3.293, 4.869, 22.464], [6.798, 1.091, 21.07], [7.06, 2.811, 17.009], [5.046, 6.017, 22.89], [8.548, 8.823, 22.83], [5.003, 6.413, 16.845], [3.294, 8.868, 20.872], [2.465, 9.415, 16.526], [5.571, 0.341, 15.543], [6.762, 10.308, 15.184], [6.785, 4.928, 15.837], [6.854, 7.366, 17.376], [6.173, 7.971, 14.555], [2.999, 9.301, 9.828], [3.344, 9.255, 13.802], [4.033, 5.07, 15.597], [4.246, 3.893, 15.02], [0.075, 8.166, 13.622], [0.799, 8.906, 14.515], [6.413, 3.61, 16.09], [6.812, 9.164, 14.389], [9.563, 9.88, 15.09], [0.468, 6.991, 13.114], [1.29, 6.013, 13.649], [10.337, 2.264, 17.236], [9.382, 8.713, 13.193]]}, "structure_after_r2SCAN": {"cell_angstrom": [10.5, 10.5, 28.0], "elements": "O Si Si Si O O O Si O O O O O O O Si O O Si Si O O Si O O Si O O Si O Si O Si O Si O O O Si O O O O O Si Si O O O Si O O O O Si O O Si O O O O O Si O Si O Si Si Si O O O O O Hf O Hf O O Hf Hf Hf Hf Hf O O O Hf O O O O Hf O Hf O O O O O O O O O O O O O Hf O Hf Hf O Hf Hf O O O O Hf Hf O O O Hf O O Hf O Hf Hf Hf O O O Hf O O O O Hf O O O B O O B Li O O B B O B O Li O B O O", "tags": "111010100110101011000100100011101000011111101111011010101000010100111010111121111111212121222221221212221222122122211111211122211122221122122121111111111111111111", "positions_angstrom": [[10.076, 10.078, 11.267], [6.315, 8.606, 10.393], [0.993, 0.351, 11.244], [6.634, 8.382, 7.368], [5.994, 2.875, 12.894], [3.826, 2.789, 8.683], [6.833, 6.484, 13.797], [9.465, 2.589, 8.135], [0.504, 2.255, 7.672], [9.047, 6.067, 15.238], [1.428, 8.648, 9.71], [0.215, 10.23, 7.629], [4.873, 9.241, 11.095], [9.564, 5.928, 5.948], [4.574, 0.7, 12.918], [0.152, 10.073, 5.994], [10.176, 4.176, 11.29], [6.978, 4.635, 11.235], [8.408, 1.641, 5.699], [4.251, 2.934, 7.143], [5.741, 6.997, 7.37], [8.37, -0.08, 15.477], [5.97, 5.375, 7.29], [7.142, 5.053, 6.227], [6.093, 6.987, 10.34], [5.689, 0.572, 5.961], [8.088, 7.968, 6.824], [10.138, 7.206, 8.258], [9.783, 2.613, 11.22], [0.495, 1.764, 11.906], [5.993, 5.364, 10.191], [8.391, 1.663, 7.333], [3.568, 3.519, 10.109], [6.766, 9.087, 8.81], [2.854, 0.858, 6.006], [1.548, 0.157, 5.334], [4.211, 0.313, 5.291], [1.508, 0.83, 9.792], [0.39, 7.48, 9.664], [8.13, 4.21, 13.576], [4.445, 4.88, 10.335], [10.625, 9.795, 16.868], [1.996, 3.775, 10.134], [4.683, 4.481, 6.844], [2.486, 9.304, 14.858], [3.899, 9.856, 12.355], [5.431, 7.281, 15.488], [9.448, 2.214, 9.687], [3.076, 2.492, 6.081], [7.338, 3.527, 12.348], [1.104, 6.112, 10.137], [6.43, 4.784, 8.726], [9.58, 7.608, 10.66], [9.149, 4.119, 7.739], [7.792, 5.432, 14.531], [2.651, 0.53, 7.617], [2.383, 10.214, 11.816], [9.586, 7.378, 6.725], [9.504, 0.503, 5.3], [8.792, 3.213, 5.3], [6.974, 1.133, 5.11], [3.89, 2.557, 11.362], [6.045, 9.573, 6.455], [4.5, 2.302, 12.827], [5.433, 1.809, 6.997], [8.686, 4.574, 6.245], [7.54, 9.058, 11.37], [9.138, 8.8, 11.61], [1.147, 4.814, 11.029], [1.196, 0.878, 8.25], [8.346, 2.358, 11.911], [10.424, 8.464, 5.828], [8.924, 1.921, 19.001], [3.62, 1.73, 17.109], [1.907, 7.194, 19.157], [9.293, 5.978, 17.227], [10.754, 0.558, 20.897], [3.72, 3.143, 18.544], [5.523, 7.329, 18.928], [8.891, 4.474, 18.575], [5.494, 0.766, 17.153], [10.825, 3.246, 18.486], [10.864, 8.497, 18.562], [7.407, 8.438, 18.642], [7.254, 4.337, 22.286], [1.942, 5.746, 14.717], [5.505, 8.289, 22.65], [5.586, 1.954, 18.99], [5.505, 6.921, 21.18], [3.608, 6.639, 17.338], [3.75, 3.087, 20.7], [7.254, 5.805, 20.891], [10.757, 3.086, 20.703], [10.753, 4.336, 22.289], [3.752, 0.558, 20.895], [9.054, 0.493, 17.37], [5.501, 3.04, 22.65], [2.006, 8.286, 22.652], [10.96, 7.06, 17.055], [10.753, 5.806, 20.896], [7.143, -0.26, 17.791], [2.006, 3.039, 22.662], [2.003, 0.229, 22.712], [9.004, 0.232, 22.711], [4.67, 9.868, 18.148], [9.0, 5.484, 22.709], [7.261, 3.085, 20.703], [5.505, 0.23, 22.704], [5.606, 4.408, 18.315], [5.504, 1.671, 21.179], [7.261, 8.334, 20.697], [1.898, 0.494, 17.09], [2.003, 6.921, 21.177], [2.003, 5.482, 22.71], [9.004, 6.923, 21.178], [1.964, 5.63, 16.668], [9.159, 9.625, 18.874], [1.932, 4.925, 12.459], [3.714, 3.055, 14.067], [1.973, 9.739, 18.717], [10.754, 9.583, 22.283], [3.533, 8.328, 18.498], [1.994, 1.968, 19.054], [5.471, 2.768, 15.588], [3.756, 5.806, 20.895], [7.256, 9.586, 22.282], [10.756, 8.335, 20.696], [9.111, 7.161, 19.022], [7.298, 3.31, 18.722], [10.727, 4.511, 16.873], [2.003, 1.674, 21.186], [9.006, 1.675, 21.184], [3.753, 9.582, 22.282], [9.009, 3.04, 22.661], [2.168, 4.382, 18.376], [2.118, 0.372, 15.051], [3.753, 4.335, 22.287], [7.258, 0.557, 20.892], [7.393, 2.464, 16.802], [5.506, 5.483, 22.712], [9.007, 8.289, 22.653], [5.497, 6.108, 17.106], [3.753, 8.334, 20.695], [2.808, 8.952, 16.409], [5.979, 0.074, 15.383], [7.129, 9.933, 15.097], [6.919, 4.654, 15.823], [7.401, 6.971, 17.23], [6.387, 7.564, 14.584], [2.88, 9.587, 9.54], [3.585, 8.932, 13.667], [3.839, 4.343, 16.192], [4.252, 3.429, 15.264], [0.264, 7.893, 13.524], [1.058, 8.599, 14.383], [6.641, 3.287, 15.998], [7.076, 8.723, 14.429], [9.989, 9.642, 14.947], [0.587, 6.701, 13.009], [1.526, 5.778, 13.444], [10.752, 1.788, 17.124], [9.566, 8.5, 13.173]]}, "run_times": ["melt and quench of 2 cells with the learned potential PET-MAD, 64 runs (162 atoms): 2,270 to 5,914 s each on 4 vCPUs (AMD EPYC, Intel Xeon).", "r²SCAN relaxation, 128 runs (162 atoms): 100 to 643 s each on 16 vCPUs (AMD EPYC, Intel Xeon).", "HSE06 single point, 4 runs (162 atoms): 391 to 588 s each on 16 vCPUs (AMD EPYC)."]}